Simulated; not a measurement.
{"property": "capture of carriers at a defect's level", "host": "zinc-blende GaP", "formula": "GaP", "space_group": "F-43m", "defect": "Re on a site of Ga", "symbol": "Re_Ga", "level": "(+1/0)", "series": ["Capture at the levels of Re_Ga in zinc-blende GaP", "Capture at the (+1/0) level of Re_Ga in zinc-blende GaP, alone and with a neighbouring defect", "Capture at the (+1/0) level of defects on a site of Ga in zinc-blende GaP", "Capture at the (+1/0) level of Re on a cation's site, in several hosts"], "method": "Every value is calculated by DFT, and not measured, in our plane-wave PAW DFT code. Each is under its method's name: the screened hybrid HSE06; DD-r²SCAN, which is r²SCAN with a share of 1/ε∞ = 0.107 of unscreened exact exchange; the middle-range hybrid HISS; or plain r²SCAN, whose gap is too narrow. The cell has 216 sites, on r²SCAN's lattice, with one mean-value k-point and smooth cutoffs centred on 330 eV (HSE06 and HISS) and 420 eV (DD-r²SCAN and r²SCAN). Each charge's start came from a search of many sites, shapes and spins in r²SCAN and HSE06. HSE06 relaxed those starts. To find two states that a downhill path joins, one charge's structure is then given the other charge and relaxed. Each method relaxed both states at those spins, and followed each along the line through the minima, with closed shells kept unpolarised. Lower electronic states were searched for at both minima's structures, and not at the other points. The points take a looser SCF tolerance than the default, which moved a test's energy by under 0.2 meV. Where the carrier leaves its orbital on the defect, the difference of the two curves is extended as a straight line. Levels have Kumagai and Oba's correction (Phys. Rev. B 89, 195205), and count from that method's own band edges. The ions beyond the cell are added, as a second vibration that a point charge displaces, to the relaxation energies, Huang–Rhys factors, light, barriers and cross-sections. Cross-sections follow Alkauskas, Yan and Van de Walle (Phys. Rev. B 90, 075202), on each method's anharmonic curves. All take HSE06's electron–phonon coupling with the bands within 26 meV of the edge, uncorrected for the cell's charge, and a point charge's Sommerfeld factor at HSE06's harmonic mean mass. That analysis is by our own code. There is no spin–orbit coupling, dispersion term, vibrational entropy or narrowing of the gap by vibrations.", "lab_check": {"result": "This kind missed most of the marks that were set before it was compared with measurements. Only its levels passed. The figures are HSE06's, mostly for Si, Ge and GaN, and no gate oxide or silicon nitride was checked.", "levels": "Passed in HSE06 and DD-r²SCAN, and missed in the other two. 55 of 57 were found, and missed by 0.13 eV on average (10% of the gap), and by up to 0.67. DD-r²SCAN's missed by 0.13, HISS's by 0.18 and r²SCAN's by 0.28. Differences within a host missed by 0.14 eV, which is 90% of their mean size, though those over 0.2 eV had the right sign in 93% of pairs. The only three in oxides (Ga₂O₃ and ZnO) were all about 0.4 eV too shallow (34 to 71% of their depth). HSE06's gaps of GaN and AlN are 8% too narrow, and the other hybrids' 5 to 16% too wide. Oxides' gaps may be further off.", "relaxation_energies": "Missed. 20 were too large by 0.17 eV on average (53% of the measured mean), as an offset and not a factor, and the other hybrids' were larger still. In GaN about 0.07 eV of that comes from how the measured ones are defined. Changes within a host were good to 28%, and those over 0.1 eV had the right sign in 96% of pairs. Ten phonon energies were 37% too low, largely as they leave out the ions beyond the cell.", "light": "Missed. All 16 energies were too low, by 0.45 eV on average (17%; DD-r²SCAN's missed by 12% and HISS's by 11%) and by up to 1.3 in ZnO, though changes over 0.2 eV within a host all had the right sign. Ten widths in GaN were within 11% on average, but their order was unreliable.", "cross_sections": "Missed badly. 30 of 44 got a value. The 16 that release under three times their relaxation energy were off by a median factor of 10, and by up to 10⁵. The other 14 were off by a median factor of about 6,000, and by up to 10¹⁰ or more, nearly all too low, as were all 7 at attractive centres.", "barriers": "Missed. The cross-sections' own had a value for only 11, which missed by 0.02 eV on average, or as much as their size. Of the 16 classical barriers on the curves, 8 were under 0.1 eV, and the rest were 0.12 to 2.3 eV. So a high barrier or a small cross-section here doesn't show that the real capture is slow."}, "known_error": "A random sample, of 69 levels of 25 defects, was repeated in HSE06 in a cell about twice as large, at one k-point. In gaps over 2 eV the levels moved by 0.3% of the gap on average, the relaxation energies by 1.5% of their mean and the barriers by 5% of theirs. In narrower gaps those were 1.3%, 7% and 27%, the last mostly in a few cases. Cross-sections typically moved under twofold, but at worst by over 10⁵ (in Ge). By the later, fuller set of those repeats, about one in nine distances between the minima, and one in seven Huang–Rhys factors, moved by 10% or more. Searching 26 crossings in all coordinates changed their barriers by about 20% of their mean, and lowered 5 by over 0.1 eV. In a small cell, VASP's HSE06 repeated 172 sums of the two relaxation energies to 0.3% of their mean in the wider gaps, and to 0.5% in the narrower. In one more it ended in another electronic state, and was 55% higher. A barrier that rests on an extended curve is rough. Searching 47 defects again, with three times the random moves, found a state that was over 0.1 eV lower at 5 of their 154 stable charges (3%), all in oxides.", "definitions": "Q is the mass-weighted distance along the straight line from the higher charge's minimum (x = 0) to the lower's (x = 1). A charge's relaxation energy is its energy at the other's structure above its own minimum. Its phonon energy is from the cell's curvature along Q about that minimum, and its Huang–Rhys factor counts the phonons in its relaxation. A barrier on the curves is the least classical energy at which the two states meet, with the carrier at its band's edge. Tunnelling or a crossing off the line can make a real activation energy far lower, and a repulsive centre's field adds to it. Marcus's is (released − λ)²/4λ, for the mean relaxation energy λ, where the two are within twofold. A capture is inverted if it releases more than the final charge's relaxation energy. Light's energies are vertical ones, between the level and that band's edge. They're given where they lie in the gap and both charges keep the carrier on the defect, and don't show that it glows. A width is at half height, for a Gaussian. It takes one vibration along the line for all those in the cell, and so is narrower than they would give wherever soft and stiff ones both take part. A cross-section is for direct capture by many phonons alone, into one final structure, and is the coefficient over √(3kT/m), with the density-of-states mass. It leaves out capture through excited or hydrogen-like states, other vibrations, Auger capture and light, so a real one can be far larger. The carrier is taken to be in its band, though many oxides trap holes by themselves. A host's atom between the sites, with an empty site beside it, has sometimes just swung aside by about 1 Å, with its bonds whole. A small v is a vacancy.", "notes_with_values_in_HSE06_unless_they_name_another_method": ["Some of these results are doubtful; see the notes after them."], "band_gap_eV": {"HSE06": 2.26, "DD-r²SCAN": 2.35, "HISS": 2.54, "r²SCAN": 1.85}, "level_above_valence_band_eV": {"HSE06": 0.39, "DD-r²SCAN": 0.42, "HISS": 0.53, "r²SCAN": 0.18}, "distance_between_the_minima_u½Å": {"HSE06": 0.99, "DD-r²SCAN": 0.98, "HISS": 1.03, "r²SCAN": 0.93}, "longest_move_of_an_atom_Å": {"HSE06": 0.04, "DD-r²SCAN": 0.04, "HISS": 0.04, "r²SCAN": 0.03}, "part_of_each_relaxation_energy_from_ions_beyond_the_cell_eV": 0.02, "states": [{"charge": 1, "net_spin_μB": 1, "structure_in_HSE06": "One Re lies on a 4-fold site of Ga, with 4 P at 2.30 Å.", "relaxation_energy_eV": {"HSE06": 0.09, "DD-r²SCAN": 0.09, "HISS": 0.1, "r²SCAN": 0.08}, "phonon_energy_meV": {"HSE06": 24, "DD-r²SCAN": 24, "HISS": 24, "r²SCAN": 23}, "Huang_Rhys_factor": {"HSE06": 3.3, "DD-r²SCAN": 3.3, "HISS": 3.6, "r²SCAN": 2.9}}, {"charge": 0, "net_spin_μB": 0, "structure_in_HSE06": "One Re lies on a 4-fold site of Ga, with 4 P at 2.29 to 2.30 Å.", "relaxation_energy_eV": {"HSE06": 0.09, "DD-r²SCAN": 0.09, "HISS": 0.1, "r²SCAN": 0.08}, "phonon_energy_meV": {"HSE06": 25, "DD-r²SCAN": 25, "HISS": 25, "r²SCAN": 24}, "Huang_Rhys_factor": {"HSE06": 3.3, "DD-r²SCAN": 3.3, "HISS": 3.6, "r²SCAN": 2.9}}], "electron_capture": {"reaction": "Re_Ga(+1) + e⁻ → Re_Ga(0)", "centre": "attractive", "energy_released_eV": {"HSE06": 1.87, "DD-r²SCAN": 1.93, "HISS": 2.01, "r²SCAN": 1.67}, "barrier_on_the_curves_eV": {"HSE06": "over 2.5", "DD-r²SCAN": "over 2.5", "HISS": "over 2.5", "r²SCAN": "over 2.5"}, "Marcus's_barrier_eV": {"HSE06": "over 2.5", "DD-r²SCAN": "over 2.5", "HISS": "over 2.5", "r²SCAN": "over 2.5"}, "emitted_light_eV": {"HSE06": 1.78, "DD-r²SCAN": 1.84, "HISS": 1.9, "r²SCAN": 1.59}, "its_width_at_0_K_eV": {"HSE06": 0.13, "DD-r²SCAN": 0.13, "HISS": 0.13, "r²SCAN": 0.12}, "absorbed_light_that_frees_the_carrier_eV": {"HSE06": 1.96, "DD-r²SCAN": 2.02, "HISS": 2.11, "r²SCAN": 1.75}, "doubts_on_the_cross_section": "In HSE06 the capture releases over three times its relaxation energy, where one vibration gives far too little, and other routes usually take over. An attractive centre often captures much faster through its hydrogen-like states.", "direct_multiphonon_cross_section_at_300_K_cm²": {"HSE06": "under 1e-24", "DD-r²SCAN": "under 1e-24", "HISS": "under 1e-24", "r²SCAN": "under 1e-24"}, "in_HSE06": {"coupling_eV_per_u½Å": 0.0035, "coupling_taken_at": "Re_Ga(0)", "Sommerfeld_factor_at_300_K": 7.9}}, "hole_capture": {"reaction": "Re_Ga(0) + h⁺ → Re_Ga(+1)", "centre": "neutral", "energy_released_eV": {"HSE06": 0.39, "DD-r²SCAN": 0.42, "HISS": 0.53, "r²SCAN": 0.18}, "barrier_rests_on_an_extended_curve_in": "HSE06, DD-r²SCAN, HISS and r²SCAN", "barrier_on_the_curves_eV": {"r²SCAN": 0.03}, "Marcus's_barrier_eV": {"HSE06": 0.23, "DD-r²SCAN": 0.3, "HISS": 0.46, "r²SCAN": 0.03}, "emitted_light_eV": {"HSE06": 0.3, "DD-r²SCAN": 0.33, "HISS": 0.43, "r²SCAN": 0.1}, "its_width_at_0_K_eV": {"HSE06": 0.12, "DD-r²SCAN": 0.12, "HISS": 0.13}, "absorbed_light_that_frees_the_carrier_eV": {"HSE06": 0.48, "DD-r²SCAN": 0.51, "HISS": 0.64, "r²SCAN": 0.26}, "doubts_on_the_cross_section": "In HSE06 the capture releases over three times its relaxation energy, where one vibration gives far too little, and other routes usually take over. The coupling along the line is very weak, as it is where symmetry forbids it, so other vibrations, or a band just past the edge, may carry the capture.", "direct_multiphonon_cross_section_at_300_K_cm²": {"HSE06": 3.9e-20, "DD-r²SCAN": 9.8e-21, "HISS": 4e-22, "r²SCAN": 3.5e-18}, "its_range_among_the_hybrids_in_decades": 2.0, "in_HSE06": {"coupling_eV_per_u½Å": 0.0006, "coupling_taken_at": "Re_Ga(+1)", "Sommerfeld_factor_at_300_K": 1.0, "coefficient_at_300_K_cm³_per_s": 5.5e-13, "cross_section_cm²": {"150 K": 1.2e-20, "450 K": 1e-19}, "its_activation_energy_near_300_K_eV": 0.06}}, "agreement_between_methods": {"the_level_lies": {"in the gap's lower half": "HSE06, DD-r²SCAN, HISS and r²SCAN"}, "the_lower_barrier_on_the_curves_is": {"the hole's": "HSE06, DD-r²SCAN, HISS and r²SCAN"}, "the_electron's_capture_is": {"inverted": "HSE06, DD-r²SCAN, HISS and r²SCAN"}, "the_hole's_capture_is": {"inverted": "HSE06, DD-r²SCAN, HISS and r²SCAN"}, "range_of_λ_among_the_hybrids_as_percent_of_its_mean": 11}, "atoms_in_HSE06": {"orbital_that_takes_the_carrier": "By Löwdin's projections at x = 0.5 and one k-point, which can make like atoms differ, it has 61% on Re1 (mostly d), and 3% on the half of the atoms that is furthest from the defect.", "bonds_and_near_distances_that_change_most_Å_from_+1_to_0": ["Ga5–P1 2.427 → 2.384", "Ga1–P4 2.426 → 2.384", "Ga4–P3 2.423 → 2.384", "Ga3–P2 2.423 → 2.384", "Ga6–P1 2.406 → 2.384", "Ga2–P3 2.405 → 2.384"], "columns": "atom | place at x = 0, in Å from the defect's middle | move to x = 1, in Å | moments at x = 0 and 1, in μB | Bader charges likewise", "nearest_atoms": ["Re1 | 0.00 0.00 0.00 | 0.00 0.00 0.00 | 0.65 0.00 | 0.62 0.54", "P1 | -1.32 1.32 -1.34 | -0.01 0.01 0.01 | 0.02 0.00 | -0.80 -0.82", "P2 | -1.33 -1.32 1.33 | 0.00 0.00 -0.01 | 0.02 0.00 | -0.80 -0.81", "P3 | 1.32 1.33 1.33 | 0.00 0.00 -0.01 | 0.02 0.00 | -0.80 -0.81", "P4 | 1.32 -1.32 -1.34 | 0.00 0.00 0.01 | 0.02 0.00 | -0.80 -0.81", "Ga1 | 2.73 -2.73 0.03 | -0.01 0.01 -0.03 | 0.03 0.00 | 0.96 0.95", "Ga2 | 2.73 -0.02 2.73 | -0.01 0.02 -0.01 | 0.01 0.00 | 0.95 0.95", "Ga3 | -2.74 -2.73 -0.04 | 0.01 0.01 0.03 | 0.03 0.00 | 0.96 0.94", "Ga4 | 2.73 2.74 -0.04 | -0.01 -0.01 0.03 | 0.03 0.00 | 0.96 0.94", "Ga5 | -2.74 2.74 0.03 | 0.01 -0.01 -0.03 | 0.03 0.00 | 0.96 0.95", "Ga6 | -2.74 -0.02 -2.74 | 0.01 0.02 0.01 | 0.01 0.00 | 0.95 0.95"]}, "curves_in_HSE06": {"columns": "x | Q in u½Å | the cell's energy in eV above its own minimum, of Re_Ga(+1) | of Re_Ga(0). Brackets mark a point that the curve leaves out, as one charge's electrons are changing their state there or before it, and a dash one that wasn't obtained.", "points": ["-6.71 | -6.66 | 2.582 | 3.588", "-4.82 | -4.78 | 1.384 | 2.131", "-3.07 | -3.05 | 0.586 | 1.089", "-1.44 | -1.43 | 0.134 | 0.408", "0.00 | 0.00 | 0.000 | 0.071", "0.25 | 0.25 | 0.004 | 0.040", "0.50 | 0.50 | 0.017 | 0.018", "0.75 | 0.74 | 0.038 | 0.004", "1.00 | 0.99 | 0.068 | 0.000", "2.39 | 2.37 | (0.378) | 0.146", "3.81 | 3.77 | – | 0.614", "5.18 | 5.14 | – | 1.415", "6.58 | 6.53 | – | 2.617"]}, "host_crystal": {"primitive_cell_Å": ["2.7260 -2.7260 0.0000", "-2.7260 0.0000 -2.7260", "2.7260 2.7260 0.0000"], "supercell_matrix": [[-3, -6, -3], [-3, 0, 3], [-3, 0, -3]], "nearest_image_Å": 16.4, "means_over_directions_in_r²SCAN": {"optical_permittivity": 9.38, "static_permittivity": 11.4, "mean_longitudinal_optical_phonon_meV": 49}, "masses_of_one_band_and_valley_in_HSE06": {"electron": {"density_of_states": 0.38, "harmonic_mean": 0.3}, "hole": {"density_of_states": 0.66, "harmonic_mean": 0.23}}}, "notes_on_the_results": {"notes_with_values_in_HSE06_unless_they_name_another_method": ["In this host bonds that should be equal can come out slightly unequal. "]}, "run_times": ["HSE06 relaxation and search for lower electronic states in our DFT code, 3 runs (216 atoms): 45 to 124 s each on one H100.", "HSE06 in our DFT code: both charges' relaxations, the points of both curves, and the searches for lower electronic states (216 atoms): 477 s on one H100.", "HSE06 relaxation of the perfect supercell, and band edges in the primitive cell, in our DFT code (216 atoms): 15 s on one H200.", "HSE06 electron–phonon couplings with the band edges in our DFT code (216 atoms): 401 s on one H100.", "DD-r²SCAN in our DFT code: both charges' relaxations, the points of both curves, and the searches for lower electronic states (216 atoms): 670 s on one H100.", "DD-r²SCAN relaxation of the perfect supercell, and band edges in the primitive cell, in our DFT code (216 atoms): 14 s on one H200.", "HISS in our DFT code: both charges' relaxations, the points of both curves, and the searches for lower electronic states (216 atoms): 573 s on one H100.", "HISS relaxation of the perfect supercell, and band edges in the primitive cell, in our DFT code (216 atoms): 50 s on one H200.", "r²SCAN in our DFT code: both charges' relaxations, the points of both curves, and the searches for lower electronic states (216 atoms): 3,451 s on 32 vCPUs (Intel Xeon Platinum 8488C).", "r²SCAN relaxation of the perfect supercell, and band edges in the primitive cell, in our DFT code (216 atoms): 59 s on 32 vCPUs (Intel Xeon)."]}